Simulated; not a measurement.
{"material": "amorphous SiO₂/largely crystalline HfO₂ with an oxide layer of 50% Tm and 50% Zr", "family": "dipole layers between amorphous silica and largely crystalline hafnia", "design": {"dopant": "Tm", "codopant": "Zr", "share": 50}, "added_cations_1e14_per_cm2": {"Tm": 3.63, "Zr": 3.63}, "method": "Learned potentials made this structure. NEP89 quenched the two films, and PET-MAD relaxed them, and then, with every mass set to 25 u, melted the middle of the stack at 5000 K, held it at 3200 K for 4.5 ps, cooled it to 1400 K in 9 ps and then to 100 K, and relaxed it. r²SCAN in our DFT code at 500 eV (PAW, Γ point, dipole correction) then relaxed it for up to 12 steps, towards 0.12 eV/Å. Atoms tagged 0 stayed where the potentials put them, and those tagged 2 moved as one body. The undoped stacks' and crystalline oxides' values were calculated beforehand in our DFT code, with the same PAW files. A threshold shift is the vacuum step of a blank, which is the same stack with a layer of HfO₂, less this stack's. The learned potential is poor for open 4f shells, so it melted Lu in place of Tm, and only the DFT relaxation tells the two apart. There Tm is trivalent, with its 4f electrons held in the core, so their levels are left out of the gap.", "check_against_measurements": "This method missed its check: for six elements, differences between mean shifts were 0.32 V off, where 0.25 was allowed and predicting no change gives 0.44. That supports a large change's direction, and not its size. The other quantities are unchecked. No measured shift was compared for Tm. No measured shift was compared for Zr.", "limits": "There is no silicon channel, gate metal or fixed charge, and the layer was put at the interface by hand. The potentials have no explicit long-range electrostatics. PET-MAD's energies favour large dipoles more than r²SCAN's do, so it probably exaggerates differences between layers. The slab's free faces can set its gap. The melt's height is fixed by an assumed volume for each oxide, which the added thickness mostly repeats.", "note": "This is one small glass. Its step scatters from glass to glass by 0.6 to 1.2 V, depending on the layer, so only the mean of many is a prediction. A state's shares are as our DFT code divides it among the atoms, and another division would give other shares.", "caution": "Some of these results are doubtful; see the notes after them.", "zero_of_the_shifts": "The blank only adds HfO₂ to HfO₂, which should shift nothing, yet its vacuum step lies 0.26 ± 0.05 V from that of the stack with no layer, for an unknown cause. So the zero of these shifts is unsure by about that much, and those from the blank were mostly more negative than the measured ones. This layer's mean shift is negative from the blank and positive from the stack with no layer, so the calculation doesn't show which way it moves a threshold.", "threshold_shift_of_all_cells_V": {"mean": -0.135, "standard_error": 0.071, "cells": 128, "mean_from_the_stack_with_no_layer": 0.13}, "r2SCAN": {"vacuum_step_hafnia_less_silica_eV": -1.522, "slab_gap_eV": 3.6, "highest_filled_state_shares": {"Si": 0.02, "O": 0.94, "Hf": 0.02, "Tm": 0.01, "Zr": 0.0}, "lowest_empty_state_shares": {"Si": 0.0, "O": 0.39, "Hf": 0.61, "Tm": 0.0, "Zr": 0.0}, "threshold_shift_V": 0.274, "largest_force_left_eV_per_angstrom": 0.112, "dopants": {"Tm": {"effective_coordination_number": 5.27, "oxygen_bond_angstrom": 2.213, "share_of_its_oxygens_on_Si": 0.59, "share_of_its_oxygens_on_Hf": 0.35}, "Zr": {"effective_coordination_number": 5.34, "oxygen_bond_angstrom": 2.086, "share_of_its_oxygens_on_Si": 0.43, "share_of_its_oxygens_on_Hf": 0.52}}, "Si_O_Si_bridges": 40, "oxygens_on_one_Si": 16, "O_O_bonds": 0}, "structure_from_the_learned_potentials": {"cell_angstrom": [10.5, 10.5, 29.0], "elements": "Si O O O O O O Si O Si O O Si O Si Si O O O O O O O Si O Si Si Si O Si O O Si O Si O O O Si Si O O O O O O Si Si O O O O O O Si Si O O O O O Si Si O O O O Si O Si O Si Hf O O Hf O O Hf Hf Hf O O Hf O O Hf O O O O O O Hf Hf O O Hf O O O O O O O O Hf O O Hf O O Hf Hf O O Hf O O O O O O Hf O Hf O O O Hf O O O Hf Hf Hf Hf O O O O O Hf Hf O Tm Zr O Zr O O Zr O O O O O Tm Tm O Tm Zr O O O O", "tags": "1110101010101110100110010101011000111110100101100001110011010011010000012111122211122211212122121112111211122212212212112221211112122121212122221111111111111111111111", "positions_angstrom": [[2.52, 6.622, 12.038], [1.418, 0.185, 11.082], [9.588, 5.952, 18.572], [4.388, 4.452, 6.117], [3.839, 10.115, 10.313], [7.135, 4.186, 6.05], [4.535, 1.781, 11.88], [8.097, 5.47, 6.426], [1.17, 6.343, 12.806], [2.338, 1.19, 5.862], [7.554, 2.129, 12.035], [5.652, 2.505, 7.495], [6.024, 7.863, 9.632], [7.055, 6.585, 9.908], [5.15, 9.267, 15.259], [0.326, 8.301, 8.487], [10.137, 2.051, 11.851], [5.387, 7.601, 8.095], [7.51, 8.94, 7.028], [7.878, 4.315, 10.46], [3.07, 5.368, 11.205], [2.685, 3.723, 7.83], [7.8, 0.941, 7.619], [1.063, 1.808, 11.143], [9.202, 10.196, 5.473], [7.257, 3.69, 11.938], [0.176, 9.542, 5.804], [5.068, 7.838, 12.704], [9.549, 5.746, 5.725], [4.496, 1.119, 10.449], [8.31, 8.508, 11.898], [5.148, 8.707, 5.833], [6.307, 1.23, 8.266], [0.181, 9.492, 7.418], [2.354, 9.458, 10.548], [4.779, 9.144, 13.617], [9.582, 8.348, 9.545], [7.039, 9.115, 9.648], [7.346, 5.149, 9.162], [5.132, 10.328, 6.089], [5.213, 7.893, 11.059], [1.743, 5.409, 5.889], [5.978, 4.854, 8.331], [3.819, 6.832, 13.133], [0.517, 6.892, 7.696], [3.586, 2.047, 9.463], [0.298, 10.166, 16.209], [0.481, 6.482, 6.122], [0.49, 7.967, 5.337], [2.345, 2.781, 5.404], [3.814, 0.568, 5.544], [8.821, 0.211, 10.732], [1.697, 8.734, 9.246], [2.06, 2.696, 11.987], [2.765, 4.144, 6.259], [6.256, 7.944, 6.764], [8.106, 4.509, 13.089], [4.844, 7.784, 16.008], [8.501, 5.274, 8.001], [5.762, 4.232, 11.928], [6.557, 0.323, 5.426], [7.849, 10.387, 6.357], [8.833, 1.135, 12.076], [2.5, 8.187, 11.535], [1.267, 0.123, 5.232], [1.014, 2.354, 9.586], [5.297, 0.058, 7.715], [2.272, 2.344, 8.575], [1.971, 1.234, 7.445], [5.749, 4.013, 6.941], [7.004, 6.656, 6.146], [8.474, 9.176, 10.449], [10.004, 2.18, 23.333], [4.689, 0.46, 19.38], [2.033, 3.902, 20.076], [0.743, 5.599, 19.654], [10.071, 3.868, 19.874], [3.606, 3.929, 23.759], [2.163, 7.427, 22.238], [4.754, 5.677, 23.326], [3.241, 3.884, 18.308], [10.165, 5.084, 15.466], [1.536, 7.492, 20.044], [10.002, 5.679, 23.341], [6.004, 5.678, 21.741], [6.046, 0.427, 23.707], [0.647, 2.121, 19.58], [1.996, 0.431, 20.058], [8.854, 7.43, 23.768], [4.693, 3.914, 19.705], [8.857, 0.436, 23.768], [7.178, 0.536, 20.136], [8.855, 3.928, 23.763], [4.752, 9.175, 23.331], [0.783, 9.344, 19.596], [0.753, 9.172, 21.756], [7.257, 3.856, 20.111], [8.591, 3.936, 18.497], [7.137, 2.167, 18.112], [0.797, 3.931, 23.706], [7.093, 7.358, 20.087], [8.185, 7.244, 16.218], [9.967, 0.427, 19.94], [3.281, 9.176, 21.944], [9.636, 2.102, 18.145], [2.607, 6.641, 15.716], [3.445, 7.109, 17.475], [8.533, 2.18, 21.944], [0.797, 0.429, 23.706], [7.419, 7.429, 22.234], [9.498, 8.823, 18.728], [3.605, 7.427, 23.758], [10.004, 9.179, 23.343], [5.919, 5.584, 19.674], [8.532, 9.181, 21.957], [3.278, 5.678, 21.942], [8.495, 0.301, 18.557], [0.76, 2.178, 21.75], [6.235, 4.796, 15.286], [0.637, 1.037, 15.489], [0.752, 5.682, 21.754], [3.284, 2.176, 21.949], [6.046, 3.934, 23.706], [5.818, 2.112, 19.614], [3.606, 0.425, 23.762], [5.472, 9.012, 19.561], [1.261, 9.96, 17.569], [2.088, 5.63, 18.176], [3.718, 4.204, 14.135], [7.42, 0.43, 22.24], [2.066, 2.229, 18.059], [8.531, 5.68, 21.953], [6.045, 7.424, 23.702], [8.148, 7.413, 18.16], [7.417, 3.931, 22.234], [6.264, 3.043, 16.327], [4.752, 2.178, 23.338], [0.16, 8.807, 15.334], [6.006, 2.184, 21.756], [7.12, 5.5, 18.117], [0.796, 7.43, 23.716], [6.007, 9.174, 21.749], [2.168, 3.927, 22.233], [2.169, 0.426, 22.235], [6.297, 6.979, 13.338], [9.133, 1.843, 15.338], [3.33, 0.474, 17.73], [6.703, 9.529, 15.287], [4.498, 5.781, 14.948], [4.65, 7.066, 19.285], [4.364, 5.227, 17.138], [8.321, 5.478, 15.117], [3.637, 9.008, 18.34], [4.192, 10.368, 16.04], [6.968, 1.818, 15.161], [4.596, 2.384, 17.569], [6.908, 9.197, 18.238], [0.695, 6.743, 14.748], [7.958, 6.461, 12.102], [9.061, 6.934, 13.828], [8.491, 8.951, 14.5], [3.763, 3.666, 12.208], [8.911, 0.444, 13.542], [9.136, 10.456, 16.552], [6.036, 1.247, 9.839], [8.275, 3.692, 16.441]]}, "structure_after_r2SCAN": {"cell_angstrom": [10.5, 10.5, 29.0], "elements": "Si O O O O O O Si O Si O O Si O Si Si O O O O O O O Si O Si Si Si O Si O O Si O Si O O O Si Si O O O O O O Si Si O O O O O O Si Si O O O O O Si Si O O O O Si O Si O Si Hf O O Hf O O Hf Hf Hf O O Hf O O Hf O O O O O O Hf Hf O O Hf O O O O O O O O Hf O O Hf O O Hf Hf O O Hf O O O O O O Hf O Hf O O O Hf O O O Hf Hf Hf Hf O O O O O Hf Hf O Tm Zr O Zr O O Zr O O O O O Tm Tm O Tm Zr O O O O", "tags": "1110101010101110100110010101011000111110100101100001110011010011010000012111122211122211212122121112111211122212212212112221211112122121212122221111111111111111111111", "positions_angstrom": [[2.624, 6.507, 11.859], [1.457, 0.147, 11.088], [9.668, 5.674, 18.294], [4.388, 4.452, 6.117], [3.854, 10.053, 10.252], [7.135, 4.186, 6.05], [4.494, 1.659, 11.884], [8.097, 5.47, 6.426], [1.276, 6.127, 12.588], [2.338, 1.19, 5.862], [7.562, 1.985, 11.955], [5.652, 2.505, 7.495], [6.053, 7.816, 9.598], [7.112, 6.554, 9.868], [5.272, 9.046, 15.1], [0.326, 8.301, 8.487], [10.136, 2.025, 11.807], [5.387, 7.601, 8.095], [7.51, 8.94, 7.028], [7.897, 4.224, 10.381], [3.181, 5.288, 10.98], [2.685, 3.723, 7.83], [7.8, 0.941, 7.619], [1.071, 1.763, 11.12], [9.202, 10.196, 5.473], [7.266, 3.544, 11.83], [0.176, 9.542, 5.804], [5.17, 7.646, 12.586], [9.549, 5.746, 5.725], [4.492, 1.053, 10.43], [8.348, 8.433, 11.874], [5.148, 8.707, 5.833], [6.307, 1.23, 8.266], [0.181, 9.492, 7.418], [2.376, 9.408, 10.541], [4.869, 8.951, 13.481], [9.576, 8.272, 9.524], [7.048, 9.079, 9.655], [7.351, 5.111, 9.134], [5.132, 10.328, 6.089], [5.189, 7.791, 10.961], [1.743, 5.409, 5.889], [5.978, 4.854, 8.331], [3.917, 6.638, 12.983], [0.517, 6.892, 7.696], [3.575, 2.032, 9.488], [0.452, 9.903, 15.927], [0.481, 6.482, 6.122], [0.49, 7.967, 5.337], [2.345, 2.781, 5.404], [3.814, 0.568, 5.544], [8.887, 0.146, 10.642], [1.692, 8.716, 9.243], [2.038, 2.675, 11.97], [2.765, 4.144, 6.259], [6.256, 7.944, 6.764], [8.146, 4.358, 12.947], [4.94, 7.57, 15.842], [8.501, 5.274, 8.001], [5.777, 4.074, 11.799], [6.557, 0.323, 5.426], [7.849, 10.387, 6.357], [8.878, 1.044, 11.997], [2.541, 8.114, 11.498], [1.267, 0.123, 5.232], [1.006, 2.322, 9.571], [5.297, 0.058, 7.715], [2.272, 2.344, 8.575], [1.971, 1.234, 7.445], [5.749, 4.013, 6.941], [7.004, 6.656, 6.146], [8.49, 9.117, 10.427], [10.071, 1.898, 23.022], [4.76, 0.224, 19.127], [2.108, 3.622, 19.772], [0.821, 5.317, 19.354], [10.148, 3.586, 19.595], [3.673, 3.646, 23.449], [2.23, 7.145, 21.927], [4.821, 5.394, 23.015], [3.331, 3.626, 18.017], [10.234, 4.733, 15.203], [1.627, 7.212, 19.722], [10.069, 5.397, 23.03], [6.071, 5.396, 21.43], [6.113, 0.144, 23.396], [0.726, 1.855, 19.259], [2.064, 0.166, 19.755], [8.921, 7.148, 23.457], [4.758, 3.642, 19.44], [8.924, 0.154, 23.457], [7.248, 0.243, 19.834], [8.922, 3.645, 23.452], [4.82, 8.892, 23.02], [0.86, 9.068, 19.291], [0.82, 8.89, 21.445], [7.32, 3.586, 19.806], [8.667, 3.702, 18.237], [7.24, 1.854, 17.823], [0.864, 3.648, 23.395], [7.179, 7.075, 19.799], [8.284, 7.022, 15.98], [10.038, 0.176, 19.599], [3.348, 8.894, 21.633], [9.745, 1.87, 17.782], [2.712, 6.424, 15.528], [3.499, 6.895, 17.292], [8.6, 1.898, 21.633], [0.864, 0.147, 23.395], [7.486, 7.147, 21.923], [9.596, 8.547, 18.444], [3.673, 7.145, 23.448], [10.072, 8.896, 23.032], [5.954, 5.327, 19.35], [8.599, 8.899, 21.646], [3.345, 5.395, 21.632], [8.569, 0.041, 18.23], [0.827, 1.896, 21.44], [6.318, 4.528, 15.062], [0.856, 0.787, 15.265], [0.819, 5.4, 21.443], [3.352, 1.894, 21.638], [6.114, 3.652, 23.395], [5.906, 1.856, 19.316], [3.673, 0.143, 23.451], [5.566, 8.789, 19.29], [1.38, 9.662, 17.298], [2.157, 5.346, 17.886], [3.741, 4.054, 14.015], [7.487, 0.148, 21.929], [2.154, 1.972, 17.766], [8.598, 5.398, 21.642], [6.113, 7.142, 23.391], [8.23, 7.163, 17.911], [7.484, 3.648, 21.923], [6.391, 2.731, 16.036], [4.82, 1.895, 23.028], [0.316, 8.554, 15.056], [6.074, 1.902, 21.445], [7.205, 5.255, 17.837], [0.863, 7.147, 23.405], [6.074, 8.891, 21.438], [2.235, 3.645, 21.922], [2.236, 0.144, 21.924], [6.42, 6.783, 13.158], [9.419, 1.737, 15.175], [3.409, 0.239, 17.487], [6.82, 9.31, 15.125], [4.62, 5.589, 14.795], [4.716, 6.852, 19.094], [4.506, 5.056, 16.993], [8.381, 5.243, 14.925], [3.726, 8.784, 18.107], [4.312, 10.165, 15.83], [7.223, 1.574, 14.903], [4.696, 2.143, 17.299], [6.997, 8.935, 17.958], [0.793, 6.442, 14.549], [8.171, 6.308, 11.932], [9.219, 6.712, 13.671], [8.615, 8.772, 14.283], [3.775, 3.585, 12.082], [9.062, 0.297, 13.41], [9.304, 10.203, 16.265], [6.029, 1.23, 9.834], [8.334, 3.485, 16.219]]}, "notes_on_the_results": {"known_limit": "Where our DFT code holds a lanthanide's 4f shell in the core, it uses pslibrary's PAW files with an added f projector. That projector was set by agreement with VASP, so a repeat in VASP isn't wholly independent. "}, "run_times": ["melt and quench of 2 cells with the learned potential PET-MAD, 64 runs (166 atoms): 2,627 to 6,850 s each on 4 vCPUs (AMD EPYC, Intel Xeon).", "r²SCAN relaxation in our DFT code, 128 runs (166 atoms): 137 to 1,995 s each on 16 vCPUs (AMD EPYC, Intel Xeon).", "HSE06 single point in our DFT code, 4 runs (166 atoms): 693 to 1,357 s each on 16 vCPUs (AMD EPYC, Intel Xeon)."]}